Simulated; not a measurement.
{"formula": "C16H16CdN6O8", "space_group": "P-1", "property": "Seebeck coefficient against doping and temperature", "of": {"carriers": "electrons"}, "method": {"name": "Boltzmann equation at a constant relaxation time, on HSE06's bands with spin–orbit coupling, as our own script fitted them to its levels and r²SCAN's", "program": "The DFT code and BoltzTraP2 26.3.1", "known_error": "In our only tests with gaps over 1 eV in r²SCAN, on three oxides and TiCoSb, whose gaps reach 2.2 eV, it fell short of all 14 measured coefficients, typically by a third. Our checks add no k-points between the lines that a note describes, so a value can occasionally be off by several times what they show, above all where many bands cross near an edge, as in a supercell."}, "notes": ["Each mass is that of one parabolic band with as many electrons and the same conductivity or Seebeck coefficient.", "The values without an axis are for grains of all orientations side by side. In so low a symmetry the axes are the conductivity's principal ones, which are found anew at each doping and temperature.", "While one sign of carrier conducts, the coefficient depends on how the relaxation time changes with energy, and not on its length. The second set of values has scattering in proportion to the density of states, which in doped crystals missed measurements by more, nearly always falling short, and sometimes had the wrong sign.", "The highest power factor is sought among the dopings of 10¹⁷ to 10²¹ per cm³ that give the coefficient the carriers' own sign, and leave the Fermi level within 0.5 eV of the gap.", "Doping only moves the Fermi level in the static crystal's bands, which is crude at 10²¹ per cm³. Phonon drag and polarons are left out, and whether the crystal can be so doped or so heated isn't calculated.", "The remaining notes are on the crystal's structure and ground state.", "The gap in r²SCAN+rVV10 is typically 20 to 30% too narrow, by our tests."], "caution": "Some of these results are doubtful; see the notes after them.", "values": {"net_doping_per_cm3": [1e+18, 1e+19, 1e+20, 1e+21], "seebeck_coefficient_microvolt_per_K": {"300 K": [-727, -528, -329, -122], "600 K": [-750, -551, -352, -143], "900 K": [-761, -562, -363, -155]}, "seebeck_coefficient_with_scattering_by_density_of_states_microvolt_per_K": {"300 K": [-749, -551, -352, -146], "600 K": [-770, -571, -372, -163], "900 K": [-776, -578, -378, -170]}, "seebeck_coefficient_by_axis_microvolt_per_K": {"best conducting": {"300 K": [-730, -531, -332, -123], "600 K": [-749, -550, -351, -140], "900 K": [-758, -560, -360, -152]}, "second": {"300 K": [-722, -524, -326, -131], "600 K": [-767, -569, -370, -167], "900 K": [-783, -585, -386, -181]}, "third": {"300 K": [-694, -495, -295, -86], "600 K": [-736, -538, -339, -140], "900 K": [-764, -565, -366, -167]}}, "conductivity_over_relaxation_time_1e18_per_ohm_m_s": {"300 K": [0.0035, 0.035, 0.35, 3.3], "600 K": [0.0029, 0.029, 0.28, 2.6], "900 K": [0.0024, 0.024, 0.23, 2.1]}, "conductivity_over_relaxation_time_by_axis_1e18_per_ohm_m_s": {"best conducting": {"300 K": [0.0092, 0.092, 0.91, 8.6], "600 K": [0.0075, 0.075, 0.75, 6.8], "900 K": [0.0061, 0.061, 0.61, 5.4]}, "second": {"300 K": [0.00077, 0.0077, 0.076, 0.69], "600 K": [0.00067, 0.0067, 0.066, 0.63], "900 K": [0.0006, 0.006, 0.06, 0.57]}, "third": {"300 K": [0.00067, 0.0066, 0.065, 0.47], "600 K": [0.00044, 0.0044, 0.043, 0.36], "900 K": [0.00035, 0.0035, 0.035, 0.31]}}, "fermi_level_above_the_conduction_band_bottom_eV": {"300 K": [-0.17, -0.11, -0.05, 0.02], "600 K": [-0.38, -0.26, -0.14, 0.0], "900 K": [-0.59, -0.41, -0.23, -0.03]}, "conductivity_mass_in_electron_masses": {"300 K": [8.0, 8.0, 8.0, 8.6], "600 K": [9.8, 9.8, 9.9, 11], "900 K": [12, 12, 12, 13]}, "seebeck_mass_in_electron_masses": {"300 K": [6.1, 6.1, 6.0, 4.6], "600 K": [3.6, 3.6, 3.6, 2.8], "900 K": [2.6, 2.6, 2.6, 2.1]}, "highest_power_factor_over_relaxation_time_1e10_W_per_m_K2_s": {"300 K": 5.9, "600 K": 6.0, "900 K": 5.5}, "doping_at_that_power_factor_per_cm3": {"300 K": 5e+20, "600 K": 6e+20, "900 K": 6e+20}, "seebeck_coefficient_at_that_power_factor_microvolt_per_K": {"300 K": -190, "600 K": -198, "900 K": -199}, "gap_of_these_bands_eV": 4.28}, "structure": {"cell": {"a": 7.107, "b": 7.577, "c": 8.949, "alpha": 80.71, "beta": 80.33, "gamma": 64.88}, "sites": [["Cd", "1a", 0, 0, 0], ["C", "2i", 0.0873, 0.6775, 0.7682], ["C", "2i", 0.1607, 0.4947, 0.7148], ["C", "2i", 0.2473, 0.5431, 0.9877], ["C", "2i", 0.281, 0.3303, 0.8052], ["C", "2i", 0.3243, 0.3564, 0.9441], ["C", "2i", 0.3537, 0.1215, 0.7753], ["C", "2i", 0.4598, 0.8347, 0.4795], ["C", "2i", 0.4625, 0.1524, 0.3756], ["O", "2i", 0.0204, 0.1733, 0.6005], ["O", "2i", 0.1983, 0.8523, 0.2036], ["O", "2i", 0.2729, 0.5787, 0.349], ["O", "2i", 0.3076, 0.0112, 0.8806], ["N", "2i", 0.1282, 0.7018, 0.9023], ["N", "2i", 0.1487, 0.7508, 0.3195], ["N", "2i", 0.4712, 0.0529, 0.648], ["H", "2i", 0.0069, 0.1903, 0.2983], ["H", "2i", 0.1215, 0.4843, 0.6057], ["H", "2i", 0.2818, 0.5677, 0.0938], ["H", "2i", 0.2889, 0.8986, 0.4939], ["H", "2i", 0.2918, 0.2234, 0.3859], ["H", "2i", 0.4195, 0.2319, 0.0163], ["H", "2i", 0.4742, 0.7762, 0.7218], ["H", "2i", 0.483, 0.3173, 0.5425]], "relaxed_in": "r²SCAN+rVV10", "starting_structure": "a measured one from the Crystallography Open Database"}, "ground_state": {"method": "r²SCAN+rVV10", "program": "dft", "energy_above_hull_meV_per_atom": 371, "magnetic_order": "none"}, "notes_on_the_results": {"notes": ["The electrons are so heavy that they may hop rather than move in bands, which the calculation assumes.", "The bands are r²SCAN's, corrected by a fit to HSE06's own levels at 49 k-points. Near the edges the fit misses a point that is left out of it by about 11 meV, on average.", "The bands have a gap of 4.28 eV, against a gap of 3.21 eV in r²SCAN with spin–orbit coupling.", "Within 0.3 eV of their bottom, the conduction bands have minima at the zone-boundary point k = (0, 0, 0.5) (one valley) and at a point near k = (0.45, 0.22, 0.31) (2 valleys, 0.21 eV higher). Here k is in the reciprocal axes of the conventional cell. Valleys with a barrier of under 15 meV between them count as one. Where two bands cross, the interpolation can make the crossing look like a valley.", "The sums count the calculated bands' states within 1.2 eV of the band edges, with BoltzTraP2's limit on the Fermi function's argument (fd._FD_XMAX) set to 60. For the second set, our script finds the mean squared velocity at each energy in bins of 0.005 meV, on up to eight randomly shifted k-meshes.", "BoltzTraP2 interpolated the bands from 1,298 k-points that symmetry leaves distinct, and misses further points near the edges by about 1 meV. The crystal's lattice planes lie up to 8.8 Å apart, so each k-point near a band edge was put on a line of 16 across the zone, at right angles to those planes. As a check, the sums were repeated with lines of half as many, and with a Fourier series that is smoother from one line to the next, each time with other random shifts. That changes the given tables of Seebeck coefficients and conductivities by 1% or less, with a coefficient's size taken as at least 86 μV/K and at most 500."]}, "run_times": {"this_property": ["r²SCAN single point, 2 runs (47 atoms): 7 s (24 k-points) and 18 s (100 k-points) on 16 vCPUs (AMD EPYC).", "r²SCAN single point with band energies, 2 runs (47 atoms, 24 k-points): 14 s (bands at 45 k-points) and 25 s (bands at 91 k-points) on 16 vCPUs (AMD EPYC).", "r²SCAN+SOC single point with band energies, 5 runs (47 atoms, 24 k-points): from 10 s (bands at 7 k-points) to 77 s (bands at 66 k-points) on 16 vCPUs, summing to 4.6 min.", "Gaussian-process model of a hybrid's correction to the bands, 4 runs: 1 s each on 4 vCPUs (AMD EPYC), summing to 4 s.", "HSE06+SOC single point with band energies, 6 runs (47 atoms, 12 k-points, light settings): from 97 s (bands at 6 k-points) to 2.6 min (bands at 9 k-points) on 32 vCPUs (Intel Xeon), summing to 12 min.", "r²SCAN+SOC single point with band energies, 14 runs (47 atoms, 24 k-points): from 46 s (bands at 81 k-points) to 4.2 min (bands at 82 k-points) on 16 vCPUs (Intel Xeon), summing to 34 min.", "BoltzTraP2, band interpolation and Boltzmann transport, 3 runs (47 atoms, 14 bands): from 22 s (650 irreducible k-points) to 38 s (1,298 irreducible k-points) on 4 vCPUs (AMD EPYC), summing to 93 s.", "BoltzTraP2, band interpolation and search for valleys (47 atoms, 14 bands, 167 irreducible k-points): 4 s on 4 vCPUs (AMD EPYC).", "Together these used 17 vCPU-hours."]}}